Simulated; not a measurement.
{"formula": "CdSiN2", "space_group": "I-42d", "property": "piezoelectric response", "method": {"name": "r²SCAN, from the Berry phases and stresses of strained cells, the Born charges and the vibrations at Γ, at 0 K", "program": "dft", "known_error": "In our tests of r²SCAN on three crystals like wurtzite, d₃₃ was 2 to 20% from the measured one, and a soft crystal's coefficients, or those whose electrons' and atoms' parts largely cancel, can be much further off."}, "notes": ["The coefficients are the independent ones of one domain, in Voigt's notation, with x along a and y in the plane of a and b. e is for a held strain, and d for a free crystal.", "The remaining notes are on the crystal's structure and ground state.", "The gap in r²SCAN is typically 20 to 30% too narrow, by our tests."], "structure": {"cell": {"a": 4.801, "c": 8.165}, "sites": [["Cd", "4a", 0, 0, 0], ["Si", "4b", 0, 0, 0.5], ["N", "8d", 0.3429, 0.25, 0.125]], "relaxed_in": "r²SCAN", "starting_structure": "a calculated one from the Alexandria database"}, "values": {"largest_longitudinal_e_C_per_m2": 0.65, "largest_longitudinal_d_pC_per_N": 2.5, "largest_shear_d_pC_per_N": 4.6, "size_of_hydrostatic_d_pC_per_N": 0.0, "largest_longitudinal_g_mV_m_per_N": 25.3, "largest_thickness_coupling_k2_percent": 1.2, "largest_shear_thickness_coupling_k2_percent": 2.7, "largest_clamped_film_e31f_C_per_m2": 0.6, "largest_harvesting_figure_GPa": 3.8, "e_C_per_m2": {"e14": 0.6, "e36": 0.5}, "d_pC_per_N": {"d14": 4.3, "d36": 4.6}, "elastic_constants_GPa": {"C11": 310, "C12": 127, "C13": 160, "C33": 233, "C44": 140, "C66": 110}}, "ground_state": {"method": "r²SCAN", "program": "dft", "energy_above_hull_meV_per_atom": 23, "magnetic_order": "none"}, "notes_on_the_results": {"notes": ["The longitudinal e is largest in size along (x, y, z) = (0.58, 0.58, 0.58), at +0.65 C/m². Of that, −0.85 comes from the electrons with the atoms held, and +1.50 from the atoms' shifts.", "A plate's most nearly longitudinal thickness vibration has a coupling k² of up to 1.2%, with the plate's normal along (x, y, z) = (0.59, 0.59, 0.56). Along it, the static permittivity with the cell held is 11.0, and the stiffness against stretching is 367 GPa. A shear thickness vibration's k² is up to 2.7%, with the normal along the lattice's [110]. Its motion is along (x, y, z) = (0.00, 0.00, 1.00), with an e of 0.60 C/m² in size and a stiffness at zero field of 140 GPa. The static permittivity along that normal is 10.6.", "In a film that its substrate holds in the plane, the transverse coefficient e₃₁,f, which is the charge on its faces for a stretch in the plane, is up to 0.60 C/m² in size, with the film's normal along a. With that normal, e₃₁,f is −0.60 C/m² for a stretch along (x, y, z) = (0.00, 0.71, −0.71), against +0.60 for one across that. Of the −0.60, +0.73 comes from the electrons with the atoms held, and −1.33 from the atoms' shifts. The harvesting figure e₃₁,f²/ε is up to 3.8 GPa, with the normal along a, where the film's relative permittivity is 10.6.", "In size, the largest longitudinal d is 2.5 pC/N, along (x, y, z) = (0.58, 0.58, 0.58). The largest voltage coefficient g of a plate with electrodes on its faces, which is d over the free crystal's permittivity, both along its normal, is 25.3 mV m/N, along (x, y, z) = (0.58, 0.58, 0.56). The largest shear coefficient of any cut is 4.6 pC/N in size, with the field along c, and the shear in the plane normal to the field. The crystal isn't polar, so an equal pressure on all sides gives no polarisation.", "The remaining notes are on the crystal's structure and ground state.", "Another structure of this formula, one from the Materials Project in space group Pna2_1, lies 6 meV per atom below the crystal."]}, "run_times": {"this_property": ["r²SCAN DFPT Γ-point phonons, permittivity and Born charges with their ground state (8 atoms, 144 k-points, further k-points of its own for the field's response): 13 s on 16 vCPUs (AMD EPYC).", "r²SCAN single point with Berry-phase polarisation, 5 runs (8 atoms, 5×5×5 k-mesh): 5 to 11 s each on 4 vCPUs (AMD EPYC), summing to 42 s.", "Together these used 6.3 vCPU-minutes."]}}